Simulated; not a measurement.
{"formula": "Hf2Cu3Ag", "space_group": "P4mm", "property": "orbital make-up of the electronic states", "method": {"name": "r²SCAN, with Löwdin's projections of the states", "program": "our DFT code", "known_error": "In our tests on 61 crystals, our DFT code and VASP agreed within 0.05 eV on a centre and 1 point on a share nine times in ten, but another choice of orbitals often changes a share by 10 to 60% of itself, and typically moves a centre by 0.1 eV, or by 0.3 for an early metal's d and 0.7 for a metal's p."}, "notes": ["Our DFT code projects the states on free atoms' orbitals, made orthogonal by Löwdin's method, and our own script averages over energy, so counts and shares are approximate.", "A shell's centre is the mean energy of the middle 80% of its filled states, over all its element's atoms, and its marks are the means around their 10% and 90% points. Its count includes its share of the bonds, so a formally empty shell has one too.", "Energies are from the Fermi level, and states are counted down to −12 eV, or −17 for Hf 5d. A shell may have gaps between its marks, so its centre is a mean and needn't be a level. Weight in a distant band can pull a mark far out, and the centre too.", "Densities of states are of both spins, and are converged to about 5%, except beside narrow peaks and in dips. Those at the Fermi level are averaged over about 0.1 eV, so beside a steep edge they take in its tail.", "The rest of the states lies in shells that aren't named, such as most elements' outer s, or in no orbital, as between the atoms. Most metals' empty p shells aren't projected on, so their neighbours' counts and shares take in part of that weight.", "These states are calculated without spin–orbit coupling, which would split Hf 5d."], "caution": "The crystal's structure or ground state is in some doubt; see the notes after the results.", "structure": {"cell": {"a": 3.314, "c": 8.618}, "sites": [["Hf", "1a", 0, 0, 0], ["Hf", "1b", 0.5, 0.5, 0.4795], ["Cu", "1a", 0, 0, 0.3105], ["Cu", "1a", 0, 0, 0.6485], ["Cu", "1b", 0.5, 0.5, 0.169], ["Ag", "1b", 0.5, 0.5, 0.8057]], "relaxed_in": "r²SCAN", "starting_structure": "a calculated one from the Open Quantum Materials Database"}, "values": {"filled_shells": {"Hf 5d": {"electrons_per_atom": 3.3, "centre_eV": -2.7, "lower_mark_eV": -5.8, "upper_mark_eV": -0.4}, "Cu 3d": {"electrons_per_atom": 9.7, "centre_eV": -3.79, "lower_mark_eV": -4.8, "upper_mark_eV": -3.0}, "Ag 4d": {"electrons_per_atom": 9.7, "centre_eV": -6.01, "lower_mark_eV": -6.7, "upper_mark_eV": -4.4}}, "states_at_the_fermi_level_per_eV_per_atom": 0.37, "mean_states_per_eV_per_atom_in_ranges_from_the_fermi_level": {"−1.5 to 0 eV": 0.38, "−0.3 to 0 eV": 0.4, "0 to 0.3 eV": 0.42, "0 to 1.5 eV": 0.69}, "shares_at_the_fermi_level_percent": {"Hf 5d": 71, "Cu 3d": 10, "Ag 4d": 3, "the rest": 17}, "states_at_the_fermi_level_per_eV_per_atom_of_its_element": {"Hf 5d": 0.79, "Cu 3d": 0.072, "Ag 4d": 0.06}}, "ground_state": {"method": "r²SCAN", "program": "our DFT code", "energy_above_hull_meV_per_atom": 93, "magnetic_order": "ferromagnetic"}, "notes_on_the_results": {"notes": ["Within 1.5 eV of the Fermi level the density of states, per eV and atom and averaged over about 0.1 eV, is highest (1.20) at +1.05 eV. Within 1.5 eV of the Fermi level it is lowest (0.32) at −0.55 eV.", "The remaining notes are on the crystal's structure and ground state.", "DFT often gives a metal weak moments that the real one lacks, so this one's may not be real."]}, "run_times": {"this_property": ["Our DFT code, r²SCAN single point with density of states, 2 runs (6 atoms, 3,200-point k-mesh for the density of states, spin-polarised): 2.2 min (484 k-points) and 2.2 min (1,792 k-points) on 16 vCPUs (Intel Xeon)."]}}